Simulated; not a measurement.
{"formula": "CoSi2", "space_group": "Fm-3m", "property": "dilute substitutional solute", "of": {"solute": "P"}, "method": {"name": "r²SCAN supercell, relaxed in a fixed cell and corrected for its strain", "program": "dft", "known_error": "In pure non-magnetic metals, plain r²SCAN missed 22 measured heats of solution by 0.13 eV on average and up to 0.5, 32 changes of volume by 0.6 Å³ and up to 3.8, with transition metals' the worst, and 18 bindings with a vacancy by 0.07 eV and up to 0.2, and all three heats at saturation were 0.3 to 0.7 eV too high; no compound was checked."}, "notes": ["One atom of P took the place of one of Si or Co in a supercell of 60 atoms that repeats every 9.9 Å, and the atoms were relaxed in the fixed cell. Each of two unlike sites was calculated.", "No site between the atoms was calculated. Each relaxation kept its starting symmetry, so a lower form with less would have been missed. Zero-point motion and the entropy of vibrations are left out."], "structure": {"cell": {"a": 5.315}, "sites": [["Co", "4a", 0, 0, 0], ["Si", "8c", 0.25, 0.25, 0.25]], "relaxed_in": "r²SCAN", "starting_structure": "a measured one from the Crystallography Open Database"}, "values": {"replaces": "Si", "heat_of_solution_from_its_element_eV": -0.27, "chemical_potential_of_the_replaced_atom_for_that_heat_from_its_element_eV": -0.25, "heat_of_solution_at_saturation_eV": 0.18, "change_of_volume_Å3_per_solute_atom": -1.1, "strongest_binding_with_a_neighbouring_vacancy_that_is_not_rare_at_that_chemical_potential_eV": -0.06, "that_vacancy_is_of": "Co"}, "ground_state": {"method": "r²SCAN", "program": "dft", "energy_above_hull_meV_per_atom": 0, "magnetic_order": "none"}, "notes_on_the_results": {"notes": ["Its heat of solution on Si is −0.27 eV, counted from black P (space group Cmce; measured enthalpies usually start from red P or else from white P, which lies higher), so dissolving it gives off heat. That is for the growth of the host that favours the solute most, with a chemical potential, counted from the element at 0 K, of −0.25 eV for Si, in equilibrium with solid CoSi from the Materials Project. It would be 0.15 eV on Co, in the growth that favours each. So those differences aren't site preferences. In a growth in which the host is poorest in Si, the P prefers the site of Si to that of Co by 0.91 eV. In a growth in which the host is poorest in Co, the P prefers the site of Si to that of Co by 0.17 eV. At saturation the heat on Si is 0.18 eV, with chemical potentials, counted from the elements at 0 K, of −0.44 eV for P and −0.25 eV for Si, in equilibrium with solid CoSi from the Materials Project and solid CoP₃ from the Materials Project. The higher that is, the less dissolves.", "Relaxing moves the nearest atoms: 4 Co by 0.07 Å inwards on average; 6 Si by 0.04 Å outwards on average. By the cell's stress and the host's bulk modulus, each atom of P would shrink the crystal by 1.1 Å³, or 9% of a mean atom's volume. No moment was put on the solute.", "Its binding energy with a vacancy of Co at 2.30 Å is −0.06 eV, so they repel. There the P, which is on Si, moves 0.02 Å towards the empty site. With other neighbours it is 0.27 eV for Si at 2.66 Å. Each is counted from the solute and the vacancy in cells of their own, with every cell corrected for its strain. A lone vacancy takes 1.30 eV on Co and 2.09 eV on Si, in the growth for which the heat of solution is given. A kind that takes over 0.3 eV more than the cheapest is rare, and its binding doesn't count."]}, "run_times": {"this_property": ["Choice of a supercell: 4 s on 16 vCPUs (Intel Xeon).", "r²SCAN single point, 10 runs: from 14 s (3 atoms, 3,840 k-points) to 9.5 min (59 atoms, 192 k-points) on 4 vCPUs, summing to 27 min.", "r²SCAN single point, 4 runs: from 48 s (60 atoms, 192 k-points) to 3.1 min (59 atoms, 192 k-points) on 16 vCPUs (AMD EPYC), summing to 6.3 min.", "r²SCAN single point (59 atoms, 192 k-points): 7 s on one H100 GPU.", "r²SCAN relaxation in a fixed cell, 4 runs (60 atoms, 3×3×3 k-mesh): from 65 s to 2.3 min (both of those: 5 steps) on 4 vCPUs, summing to 5.8 min.", "r²SCAN relaxation in a fixed cell, 4 runs (3×3×3 k-mesh): from 3 s (59 atoms, 4 steps) to 4 s (60 atoms, 5 steps) on one H100 GPU, summing to 15 s.", "r²SCAN relaxation in a fixed cell, 4 runs (3×3×3 k-mesh): from 37 s to 57 s (both of those: 59 atoms, 5 steps) on 16 vCPUs (AMD EPYC), summing to 3.4 min.", "Together these used 4.8 vCPU-hours and 22 s of an H100.", "Its runs, timed or not, include those on the perfect crystal, but not any shared ones behind its elements' energies and its competing phases."]}}